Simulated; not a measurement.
{"material": "amorphous As₃₈Ge₃₂Te₃₀", "family": "selector and phase-change alloys", "design": {"base": "As", "second": "Ge", "second_percent": 32, "third": "Te", "third_percent": 30, "fourth": null, "fourth_percent": 0}, "nominal_atomic_percent": {"As": 38.0, "Ge": 32.0, "Te": 30.0}, "method": "A learned potential (a NEP) cooled 6 melts of about 100 atoms (starting temperature 1200 K) at 0.7 K/ps, under 0.3 GPa, and another, PET-MAD, annealed them. r²SCAN+rVV10 then relaxed each glass's atoms and volume at 0 K. The melts were cooled under a load, which was chosen to bring six trial glasses near their measured densities. So fast a quench leaves more disorder than a real glass has, and the composition may really crystallise or unmix. The cells were relaxed in r²SCAN+rVV10 at one k-point, without spin, first by VASP and then more tightly by our DFT code, which moved a cell's atoms by up to 0.21 Å. The density, the neighbours, the spectrum and HSE06's levels are our DFT code's, of the cells as it left them. The moduli, the formation energy and any dielectric constant are VASP's, of the cells as VASP had left them. A cell counts as relaxed if no force is over 0.15 eV/Å. A learned potential proposes how the ions follow a strain or a field, and directions in which it slides are pinned. That can leave one cell's modulus a fifth too high. The moduli are Voigt's averages, an upper bound. Neighbours are counted within 0.4 Å of the sum of their covalent radii but not across four-membered rings, and their means are over the atoms. The mean bond length averages each kind of bond's median. The formation energy is from the elements' crystals and molecules, whose runs had their own cutoff and k-meshes, with no correction. The electrons' responses are plain r²SCAN's. The spectrum is our DFT code's, of independent electrons on a 2×2×2 mesh, with the empty bands raised by HSE06's shift. Tauc's line is fitted where α is 100,000 to 400,000 per cm. The index is at 1550 nm, from that spectrum alone. The index leaves out the defects' absorption, below the Tauc gap or under 0.25 eV in r²SCAN. A nearly gapless cell's index can be a fifth from the others'. In plain r²SCAN the mean gap of the cells is 0.47 eV at Γ, but 0.30 eV on the spectrum's mesh, so a gap at Γ can overstate a cell's band gap.", "check_against_measurements": {"summary": "Against measurements on chalcogenide films and glasses, this method's mean error, and its root-mean-square error in a change, were: density 3% low and 4% (32 cases, and 1 with no value); Young's modulus 14% low and 20% (32 cases); index 7% high and 11% (18 cases); dielectric constant κ 4% high and 24% (8 cases, and 2 with no value); Tauc gap 22% low and 29% (27 cases). Over amorphous materials of all sorts, they were 1% high and 2% for 50 bond lengths, and 1% high and 13% for 53 coordination numbers. Between like materials the Tauc gap did no better than predicting no change. There were too few cases to judge dielectric constant κ. No formation energy or thermal conductivity was compared. The check didn't have our DFT code's relaxation, spectra and levels, so the errors with those are untested.", "properties": {"density": {"bar": "met", "least_change_taken_as_resolved": "10%"}, "Young's modulus": {"bar": "missed, with an error in a change of 20%, against a bar of 13% and 44% for predicting no change", "least_change_taken_as_resolved": "22%"}, "refractive index": {"bar": "missed, with an error in a change of 11%, against a bar of 3.5% and 22% for predicting no change", "least_change_taken_as_resolved": "13%"}, "mean bond length": {"bar": "missed, with an error in a change of 2.7% among films, against a bar of 2% and 22% for predicting no change", "least_change_taken_as_resolved": "4%"}, "mean coordination number": {"bar": "missed, with an error in a change of 13% (15% among films), against a bar of 10% and 69% for predicting no change", "least_change_taken_as_resolved": "17%"}}, "failed": {"Tauc gap, between like materials": "an error in a change of 29%, against a bar of 9% and 24% for predicting no change"}}, "density_g_per_cm3": {"mean": 5.236, "standard_error": 0.034, "cells": 6}, "youngs_modulus_gpa": null, "refractive_index": {"mean": 4.331, "standard_error": 0.083, "cells": 6}, "tauc_gap_ev": {"mean": 0.61, "standard_error": 0.042, "cells": 6}, "mean_coordination": {"mean": 3.027, "standard_error": 0.004, "cells": 6}, "mean_bond_length_angstrom": {"mean": 2.561, "standard_error": 0.003, "cells": 6}, "formation_energy_ev_per_atom": {"mean": 0.086, "standard_error": 0.004, "cells": 6}, "reuss_lower_bound_on_youngs_modulus_gpa": null, "neighbours": {"As": {"As": {"number": 1.447, "median_distance_angstrom": 2.487}, "Ge": {"number": 1.263, "median_distance_angstrom": 2.489}, "Te": {"number": 0.329, "median_distance_angstrom": 2.647}}, "Ge": {"As": {"number": 1.5, "median_distance_angstrom": 2.489}, "Ge": {"number": 0.594, "median_distance_angstrom": 2.53}, "Te": {"number": 1.677, "median_distance_angstrom": 2.649}}, "Te": {"As": {"number": 0.417, "median_distance_angstrom": 2.647}, "Ge": {"number": 1.789, "median_distance_angstrom": 2.649}}}, "spectrum": {"note": "Near and below the gap it includes the defect states that so fast a quench leaves. There one cell's transition can dominate, and so coarse a mesh can exaggerate it. Points that those lowest transitions dominate are left out.", "photon_energy_ev": [0.1, 1.1, 1.6, 2.1, 2.6, 3.1, 3.6], "epsilon_2": [0.0, 5.834, 9.725, 12.656, 14.536, 15.454, 15.596]}, "each_cells_hse06_gap_between_levels_at_gamma_ev": [0.56, 0.742, 0.565, 0.883, 0.664, 0.894], "hse06_shift_of_the_spectrum_ev": 0.298, "each_cells_refractive_index": [4.647, 4.314, 4.054, 4.139, 4.426, 4.425], "static_dielectric_constant": null, "notes_on_the_results": {"why_null": "Values of youngs_modulus_gpa and reuss_lower_bound_on_youngs_modulus_gpa that aren't known to be sound are left out.", "remarks": ["Cell 1 gave no response to a field. As VASP had left it, its gap in r²SCAN is under 0.25 eV, which is too narrow for a finite field.", "Cell 3 gave no response to a field. As VASP had left it, its gap in r²SCAN is under 0.25 eV on the spectrum's finer mesh, which is too narrow for a finite field, and its response is left out.", "Cell 4 gave no response to a field. The electrons didn't reach self-consistency.", "HSE06's highest filled and lowest empty levels at Γ may be a defect's.", "HSE06's shift is how much further apart it puts the six levels on each side of the gap, on average, than r²SCAN does.", "Tauc's line is fitted to the cells' mean r²SCAN spectrum of independent electrons, raised by HSE06's shift, where α is 100,000 to 400,000 cm⁻¹.", "The cells that have a spectrum have a mean density of 5.236 g/cm³.", "These cells' mean spectrum absorbs at the index's wavelength (α is about 30,000 cm⁻¹), so that figure is the real part."]}, "run_times": ["melt and quench on a learned NEP in LAMMPS, and an anneal on PET-MAD-S 1.6, 6 runs (100 atoms): 740 to 956 s each on 4 vCPUs (AMD EPYC, Intel Xeon).", "r²SCAN+rVV10 relaxation in our DFT code, 6 runs (100 atoms): 40 to 181 s each on 8 vCPUs (AMD EPYC, Intel Xeon).", "r²SCAN optical spectrum and HSE06 levels in our DFT code, 6 runs (100 atoms): 105 to 262 s each on 16 vCPUs (AMD EPYC, Intel Xeon)."]}